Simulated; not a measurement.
{"formula": "Er2MgSe4", "space_group": "Fd-3m", "property": "point defect", "of": {"defect": "interstitial H"}, "method": {"name": "HSE06 supercell at one k-point, with the atoms held where r²SCAN+rVV10 left them after a search in PBEsol, and corrected for its size", "program": "VASP 6.6.1, with our DFT code for the band gap and the permittivities, and pydefect 0.10.1 for the correction", "known_error": "Hydrogen's levels were 0.09 eV from measured ones on average in eight semiconductors."}, "notes": ["Charges from +1 to −1 were calculated, in a supercell of 56 atoms whose images lie 11.5 Å apart. There, at one mean-value k-point, away from Γ, VASP relaxed ten defect structures with PBEsol, and then, with r²SCAN+rVV10, the best at each charge that the defect held. A relaxation stops, often at its first step in the second functional, once it is predicted to gain under 4 meV more in the first or 8 meV in the second, and that gain is counted. One that runs out of steps may have up to 50 meV left. The size correction (after Kumagai and Oba) uses a static permittivity of 12.3.", "Only its likeliest places were calculated, so a lower one may have been missed. Only the nearest neighbours are listed, so longer bonds may be left out.", "The remaining notes are on the crystal's structure and ground state.", "Er is calculated as trivalent, with its 4f electrons held in the core, so their moment and levels are left out. Its PAW file is pslibrary's, regenerated with an added f projector that was set by agreement with VASP.", "The gap in r²SCAN+rVV10 is typically 20 to 30% too narrow, by our tests."], "caution": "The crystal's structure or ground state is in some doubt; see the notes after the results.", "values": {"host_band_gap_eV": 2.18, "stable_charges": [1, -1], "transition_levels": [{"charges": "+1/-1", "above_valence_band_eV": 1.44, "below_conduction_band_eV": 0.74}]}, "structure": {"origin_choice": 2, "cell": {"a": 11.488}, "sites": [["Er", "16c", 0, 0, 0], ["Mg", "8b", 0.375, 0.375, 0.375], ["Se", "32e", 0.2452, 0.2452, 0.2452]], "relaxed_in": "r²SCAN+rVV10", "starting_structure": "a calculated one from the Materials Project"}, "ground_state": {"method": "r²SCAN+rVV10", "program": "our DFT code", "energy_above_hull_meV_per_atom": 4, "magnetic_order_without_4f_moments": "none"}, "notes_on_the_results": {"notes": ["VASP then ran HSE06 on three of the defect's structures and on the perfect cell, with the atoms held. Those are the states that were stable in r²SCAN or might become so, and the hybrid hasn't tested any other charge. The valence-band top is the perfect cell's highest level, moved by r²SCAN's step from its k-point to the true top, and the gap of 2.2 eV is HSE06's by our DFT code. The 4f electrons of Er are held in the core, so any band edge, level or trapping that they would bring is left out.", "As the Fermi level rises through the gap, the defect's charge goes from +1 to −1. (+1/−1) lies 1.44 eV above the valence-band top and 0.74 eV below the conduction-band bottom. It takes more than one electron at once (negative U), and there the charge 0 lies 0.71 eV higher by a hydrogen-like estimate.", "Counting from the valence-band top, the study from r²SCAN+rVV10's energies, in the same gap, has (+1/−1) at 1.37 eV.", "At a charge of +1, it has 1 Se at 1.54 Å. At a charge of −1, it has 4 Er at 2.28 Å and 4 Se at 2.60 Å.", "The remaining notes are on the crystal's structure and ground state.", "Learned potentials relaxed some other structures of this formula and put them higher, and DFT didn't calculate them, so one may still be lower."]}, "run_times": {"this_property": ["Our DFT code, r²SCAN single point, 2 runs (14 atoms): 7 s (3×3×3 k-mesh) and 19 s (5×5×5 k-mesh) on 4 vCPUs.", "Our DFT code, r²SCAN single point with band energies, 3 runs (14 atoms): from 10 s (3×3×3 k-mesh, bands at 2 k-points) to 14 s (3×3×3 k-mesh, bands at 22 k-points) on 4 vCPUs, summing to 36 s.", "Our DFT code, HSE06 single point (14 atoms, 3×3×3 k-mesh): 22 s on 16 vCPUs (AMD EPYC).", "Our DFT code, r²SCAN DFPT Γ-point phonons, permittivity and Born charges with their ground state (14 atoms, 4×4×4 k-mesh, 6×6×6 k-mesh for the field's response in a reduced basis): 4.2 min on 16 vCPUs (AMD EPYC).", "pydefect, finite-size charge corrections, 15 runs: 2 to 3 s each on 4 vCPUs, summing to 32 s.", "Its runs, timed or not, include those on the perfect crystal, and the semilocal search for the defect's structures."]}}